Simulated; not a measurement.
{"step": "Ru(EtCp)2* + O* → Ru(EtCp)* + cyclo[C(CH2CH3)(O)CHCHCHCH]*", "covered_by": "O*, 10 in the cell, or 5.9 a nm²", "abbreviations": {"EtCp": "ethylcyclopentadienyl, C7H9"}, "face": "Ru(10-15)", "about": "Part of a network of reactions for the thermal atomic layer deposition of Ru on itself. The slab was cut from the crystal at rev-vdW-DF2's lattice (a = 2.711, c = 4.276 Å), and is 7.2 Å thick, with its lowest 50% of atoms held. It has narrow (0001) terraces, between steps of both close-packed sorts. In rev-vdW-DF2's tests of this slab with Cl, CO and an adatom, a finer k-mesh than the energies' moved an energy of adsorption by up to 0.01 eV (0.6%), a wider cell (where the site was the same) by 0.01 eV (0.6%), and more held layers by 0.13 eV (7.0%), where the percentages are of those energies' mean size.", "method": "Plane-wave PAW DFT in our DFT code. rev-vdW-DF2 made the structures and vibrations, from starts that learned potentials proposed, and r²SCAN+rVV10, optB88-vdW and RPBE are single points on those structures. optB88-vdW is close kin to rev-vdW-DF2, so their agreement shows little. RPBE has no dispersion, so it binds large fragments too weakly, to the slab and to each other. A star marks what is adsorbed. Energies are electronic, with no zero-point energy unless they say so. PET-MAD ran with D3 dispersion. The slab is Ru100, with its lowest 50 atoms held, in a cell of 1.69 nm² by 25 Å, with a dipole correction. Its k-mesh is 2×2 shifted for structures and 2×2 shifted for energies, which are extrapolated from a Gaussian smearing of 0.2 eV. Each energy had a search for lower electronic states. rev-vdW-DF2's also tested for a magnet, and the other methods have spin only where it found one. In a bond or a structure the slab's atoms are marked (s) and the layer's (l), and z is from the slab's highest atom under the layer alone. Atoms count as bonded within 1.22 times the sum of their covalent radii plus 0.1 Å, and hollows of different stacking aren't told apart. Wavenumbers are with the slab held still, so by the reduced mass the stretch of a bond to one of its atoms is too low, by up to about half where that atom is much the lighter. The layer is held still too, so the stretch of a heavy atom's bond to one of its light atoms can be several times too low. The layer's copies are spectators, and whatever the equation names is added to them. Every structure has that same count, which stay whole on the slab but are arranged anew, and its energy is taken against the layer alone, as its own search arranged it, which needn't be the lowest way. What is added can squeeze the spectators into the rest of a small cell, which can cost more than on a wide face at this coverage. Only a metal atom that is added, bare or in a complex, may bond to spectators, and not if one of its ligands is their like. Any other bond to one counts as another species, and so as another step. Whether such a layer would form, or last at a process's temperature, isn't tested here. Each reactant and product is at its lowest found, in a cell of its own with the whole layer. But Ru(EtCp)2* was sought by landing the free molecule, so a lower form may lie behind a barrier. A path may pass through such a form, and the values still count from the given one.", "the_layer_alone_in_rev-vdW-DF2": {"copies_by_their_bonds": {"O to 3 Ru": 8, "O to 2 Ru": 2}}, "search": "The learned potential PET-MAD began 64 scans, and refined the lowest. DFT tried 1 of its lowest paths, and a lower one may exist. Moves between sites, of the spectators too, are taken to be faster than the step.", "known_errors": ["Against 15 barriers of small molecules on Ru, Rh, Ir and NiAl, derived from measurements (three are those of functionals that match molecular beams, one of them RPBE), the mean absolute error was 0.41 eV (46% of the mean size) in rev-vdW-DF2, 0.50 (55%) in r²SCAN+rVV10, 0.35 (39%) in optB88-vdW and 0.16 (18%) in RPBE. On average rev-vdW-DF2 put the 7 from the gas 0.56 eV (77%) too low, the 5 splittings on the surface 0.29 eV (31%) too low and the 3 recombinations 0.28 eV (22%) too high. In rev-vdW-DF2, 29 differences between them of over 0.2 eV (0.87 on average) were 58% off, and 86% had the right sign. So rev-vdW-DF2 missed our pass mark (0.2 eV and 25%, with differences under 50% off and 85% right in sign). RPBE met it. Trends between faces are barely tested. No measured case had a halogen, a precursor or a large ligand, or was on Mo or a silicide.", "In all 26 whole reactions that were checked against tabulated enthalpies (of metal halides, carbonyls and RuO₄), all four methods put the way from the gaseous precursor to the film too far uphill, by a mean 1.6 to 1.9 eV a molecule (47% to 57% of the mean size). Their spread doesn't show this error, and how it's shared among the steps is unknown.", "That check is of clean faces. Among spectators only two values were checked, water's binding among O on Ru and CO's barrier to burning among O on Rh (with 0.44 of a layer, against the measured 0.5), and the mean absolute error was 0.18 eV (20% of the mean size) in rev-vdW-DF2, 0.33 (37%) in r²SCAN+rVV10, 0.18 (21%) in optB88-vdW and 0.27 (30%) in RPBE. These are too few for a pass.", "A lower arrangement may exist. A fragment that is no step's reactant has seldom had such a start.", "Of 161 random states and tops on covered faces, a search twice as long from another seed found one lower by over 0.1 eV for 29 (18%), by 1.12 eV at most, and only a higher one for 25. It found one for 1 of the 2 that had none.", "In 14 random cases with no spin in the narrower cells, VASP's r²SCAN+rVV10 gave the saddles' heights over their two ends within 0.008 eV of this program's on average (1.0% of their mean size), and 0.04 eV at worst."], "outcome": "On the lowest proposed path DFT couldn't converge this step's saddle, so the barrier is only an estimate, which may be too high or too low. The top is no stationary point: DFT relaxed it with its reacting coordinates held where PET-MAD's path was highest, and with springs on any other bond within the adsorbate that was about to part. Its distances from the slab were held too, as a first relaxation slid away from that point or was otherwise unsound. ", "in_rev-vdW-DF2": {"apart": {"Ru(EtCp)2*": "Ru to 3 Ru; C to 1 Ru (×5)", "O*": "O to 3 Ru"}, "at_the_top": {"bonds_to_the_slab_Å": {"Ru1–Ru(s)": [2.47, 2.51, 3.01, 3.02], "C30–Ru(s)": [2.24], "C32–Ru(s)": [2.33, 2.38], "O34–Ru(s)": [1.98, 2.03, 2.05]}, "own_bonds_Å": {"C2–C6": 1.53, "Ru1–C9": 2.29, "C6–C9": 1.49, "Ru1–C10": 2.23, "C9–C10": 1.43, "Ru1–C12": 2.18, "C10–C12": 1.43, "Ru1–C14": 2.21, "C12–C14": 1.44, "Ru1–C16": 2.27, "C9–C16": 1.43, "C14–C16": 1.43, "C18–C22": 1.54, "C22–C25": 1.49, "C25–C26": 1.39, "C26–C28": 1.41, "C28–C30": 1.42, "C25–C32": 1.47, "C30–C32": 1.48}, "bader_charge_e": -0.52, "bader_charges_e": {"Ru1": 0.37, "C2": 0.03, "C6": 0.06, "C9": -0.06, "C10": -0.11, "C12": -0.1, "C14": -0.08, "C16": -0.08, "C18": 0.03, "C22": 0.05, "C25": -0.02, "C26": -0.04, "C28": -0.03, "C30": -0.14, "C32": -0.24, "O34": -0.83}, "work_function_eV": {"the_layer_alone": 5.87, "with_it": 4.69}, "wavenumbers_cm-1": "51i 16 33 52 56 64 84 90 105 116 124 137 139 160 170 208 219 221 280 307 309 341 349 356 368 391 427 540 548 554 582 587 643 646 701 746 749 780 789 793 794 804 816 837 878 885 889 892 947 961 977 999 1007 1020 1024 1028 1033 1045 1050 1060 1126 1182 1203 1217 1223 1229 1273 1285 1290 1328 1343 1351 1360 1366 1377 1390 1400 1415 1436 1439 1441 1447 1464 1472 2706 2784 2942 2946 2952 2958 2964 3013 3021 3024 3035 3073 3091 3098 3116 3135 3140 3153", "to_the_nearest_spectators_Å": ["H31–O(l) 2.34", "H3–O(l) 2.69", "H8–O(l) 2.71"]}}, "notes": ["Some of the clean face's values are from a cell of another width.", "The clean face's top is no saddle."], "doubts": ["Some of these results are doubtful; see the notes after them."], "notes_on_the_results": {"doubts": ["Ru(EtCp)2* has a ring that lies on the surface, and holds its Ru by only one carbon, so it's well on the way to splitting.", "In rev-vdW-DF2 1 of 5 starts of Ru(EtCp)2* didn't stay as they were. The lowest of those became Ru(EtCp)* + (EtCp)*, 1.00 eV below the given state, which may be short-lived.", "Ru(EtCp)2* on the clean face has a ring that lies on the slab, and holds its Ru by only one carbon, so it's well on the way to splitting."]}, "run_times": ["a search for a fragment's layers with the learned potential PET-MAD (140 atoms): 4,876 s on 16 vCPUs (AMD EPYC).", "anneals by molecular dynamics, and relaxations with a learned potential, and not DFT (110 atoms): 48 s on one shared H100.", "relaxations with a learned potential, and not DFT (110 atoms): 1 s on one shared H100.", "rev-vdW-DF2 relaxation of a slab in our DFT code, 5 runs (110 atoms): 116 to 401 s each on 16 vCPUs (AMD EPYC).", "rev-vdW-DF2 single point on a slab in our DFT code, with a search for lower electronic states, 4 runs (110 to 144 atoms): 81 to 1,042 s each on 16 vCPUs (AMD EPYC).", "a search for a fragment's poses with the learned potential PET-MAD (133 atoms): 1,521 s on 16 vCPUs (AMD EPYC).", "a search for a step's saddles with the learned potential PET-MAD, 2 runs (134 to 144 atoms): 6,249 to 7,118 s each on 16 vCPUs (AMD EPYC).", "a search for a fragment's poses among spectators with the learned potential PET-MAD (143 atoms): 1,187 s on 16 vCPUs (AMD EPYC).", "rev-vdW-DF2 search for a saddle and its ends in our DFT code, with the learned potential PET-MAD choosing the steps (144 atoms): 9,874 s on 16 vCPUs (AMD EPYC).", "r²SCAN+rVV10 single point on a slab in our DFT code, with a search for lower electronic states, 2 runs (110 to 144 atoms): 335 to 716 s each on 16 vCPUs (AMD EPYC, Intel Xeon).", "optB88-vdW single point on a slab in our DFT code, with a search for lower electronic states, 2 runs (110 to 144 atoms): 96 to 284 s each on 16 vCPUs (AMD EPYC, Intel Xeon).", "RPBE single point on a slab in our DFT code, with a search for lower electronic states, 2 runs (110 to 144 atoms): 61 to 91 s each on 16 vCPUs (AMD EPYC, Intel Xeon).", "rev-vdW-DF2 relaxation of a held top in our DFT code, with the learned potential PET-MAD choosing the steps (144 atoms): 224 s on 16 vCPUs (AMD EPYC).", "rev-vdW-DF2 force constants of an adsorbate by finite differences in our DFT code, 6 runs (144 atoms): 1,342 to 8,981 s each on 16 vCPUs (AMD EPYC, Intel Xeon)."]}